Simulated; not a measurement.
{"formula": "TlGaZrBr6", "space_group": "P-31c", "property": "electric field gradients and quadrupole couplings", "method": {"name": "r²SCAN+rVV10", "program": "dft", "known_error": "In our tests on 74 crystals, 83 quadrupole couplings of various elements lay typically 10% from the measured ones, and within 25% four times in five, though small ones can be far off."}, "notes": ["The gradients are for atoms at rest. Vzz is the tensor's principal value of largest size. A coupling is the size of eQVzz/h, for the isotope's tabulated quadrupole moment Q (Stone, IAEA, INDC(NDS)-0833, 2021).", "Spin–orbit coupling is left out, which can move the gradients at and beside Tl. In our tests it moved some heavy elements' by next to nothing, and Bi's in Bi₂Se₃ by over half.", "We haven't compared a gradient at Tl with measurement, so the known error doesn't cover it.", "The remaining notes are on the crystal's structure and ground state.", "The gap of a halide in r²SCAN+rVV10 is typically 25 to 35% too narrow, by our tests."], "caution": "Some of these results are doubtful; see the notes after them.", "structure": {"cell": {"a": 7.485, "c": 12.866}, "sites": [["Tl", "2b", 0, 0, 0], ["Ga", "2c", "1/3", "2/3", 0.25], ["Zr", "2d", "2/3", "1/3", 0.25], ["Br", "12i", 0.0382, 0.3874, 0.6316]], "relaxed_in": "r²SCAN+rVV10", "starting_structure": "a calculated one from the Alexandria database"}, "values": {"sites": {"Tl": {"Vzz_1e21_V_per_m2": 2.13, "asymmetry": 0.0}, "Ga": {"Vzz_1e21_V_per_m2": 0.72, "asymmetry": 0.0, "isotope": "69Ga", "quadrupole_coupling_size_MHz": 2.96, "highest_NQR_line_MHz": 1.48}, "Zr": {"Vzz_1e21_V_per_m2": -0.048, "asymmetry": 0.0, "isotope": "91Zr", "quadrupole_coupling_size_MHz": 0.206, "highest_NQR_line_MHz": 0.062}, "Br": {"Vzz_1e21_V_per_m2": -11.7, "asymmetry": 0.94, "Vzz_axis": "at 85° to its shortest bond (to Zr)", "isotope": "79Br", "quadrupole_coupling_size_MHz": 87.4, "highest_NQR_line_MHz": 49.7}}}, "ground_state": {"method": "r²SCAN+rVV10", "program": "dft", "energy_above_hull_meV_per_atom": 64, "magnetic_order": "none"}, "notes_on_the_results": {"notes": ["By Löwdin's projections, Br's p orbital along the axis of Vzz holds 1.86 electrons, and the two across it 1.73 each on average. These counts move charge from anions to cations, so they compare only between sites with like neighbours, and to about 0.03 electron. In our tests an imbalance of under 0.2 electron followed the gradient poorly.", "Where the asymmetry is near 1, Vzz's sign and axis say little."]}, "run_times": {"this_property": ["r²SCAN+rVV10 single point with electric field gradients (18 atoms, 75 k-points): 12 s on 16 vCPUs (Intel Xeon).", "r²SCAN+rVV10 single point (18 atoms, 75 k-points): 17 s on 16 vCPUs (Intel Xeon).", "Together these used 7.7 vCPU-minutes."]}}